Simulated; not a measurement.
{"formula": "TiMnAl2", "space_group": "Cmcm", "property": "electric field gradients and quadrupole couplings", "method": {"name": "r²SCAN", "program": "dft", "known_error": "In our tests on 74 crystals, none a known magnet or with a U, 83 quadrupole couplings lay typically 10% from the measured ones, but small ones can be far off, and in four salts with nearly degenerate d orbitals Fe's Mössbauer splittings were mostly 1.6 to 3 times too large."}, "notes": ["The gradients are for atoms at rest. Vzz is the tensor's principal value of largest size. A coupling is the size of eQVzz/h, for the isotope's tabulated quadrupole moment Q (Stone, IAEA, INDC(NDS)-0833, 2021).", "The gradients are those of the magnetic state, whose order, uneven filling of the orbitals or slight distortion can give a site a gradient or an asymmetry that the structure's symmetry forbids. Where it makes a site's atoms differ, the largest is given. An NQR line leaves out the hyperfine field of that order, which would split it.", "The remaining notes are on the crystal's structure and ground state.", "r²SCAN can give a metal moments that are too large, or that the real one lacks, and can choose the wrong order."], "caution": "Some of these results are doubtful; see the notes after them.", "structure": {"cell": {"a": 4.07, "b": 9.538, "c": 6.47}, "sites": [["Ti", "4c", 0, 0.0768, 0.25], ["Mn", "4c", 0, 0.7929, 0.25], ["Al", "8f", 0, 0.3692, 0.0494]], "relaxed_in": "r²SCAN", "starting_structure": "a guess, made by putting other elements into a known structure and scaling its cell"}, "values": {"sites": {"Ti": {"Vzz_1e21_V_per_m2": -2.86, "asymmetry": 0.39, "isotope": "49Ti", "quadrupole_coupling_size_MHz": 17.1, "highest_NQR_line_MHz": 3.6}, "Mn": {"Vzz_1e21_V_per_m2": 4.17, "asymmetry": 0.86, "isotope": "55Mn", "quadrupole_coupling_size_MHz": 33.3, "highest_NQR_line_MHz": 9.0}, "Al": {"Vzz_1e21_V_per_m2": 1.5, "asymmetry": 0.01, "Vzz_axis": "at 43° to its shortest bond (to Mn)", "isotope": "27Al", "quadrupole_coupling_size_MHz": 5.33, "highest_NQR_line_MHz": 1.6}}}, "ground_state": {"method": "r²SCAN", "program": "dft", "energy_above_hull_meV_per_atom": 149, "magnetic_order": "ferrimagnetic"}, "notes_on_the_results": {"notes": ["Among the atoms of Al, Vzz lies along 2 different directions.", "By Löwdin's projections, Al's p orbital along the axis of Vzz holds 0.80 electrons, and the two across it 0.90 each on average. These counts move charge from anions to cations, so they compare only between sites with like neighbours, and to about 0.03 electron. In our tests an imbalance of under 0.2 electron followed the gradient poorly.", "At Ti and Mn, a coarser mesh of k-points may change the gradient by up to a quarter, or by 0.04 × 10²¹ V/m² where it is small.", "Where the asymmetry is near 1, Vzz's sign and axis say little."]}, "run_times": {"this_property": ["r²SCAN single point with electric field gradients, 2 runs (8 atoms, spin-polarised): 18 s (1,470 k-points) and 68 s (3,240 k-points) on 16 vCPUs.", "r²SCAN single point (8 atoms, 800 k-points, spin-polarised): 42 s on 16 vCPUs (Intel Xeon).", "Together these used 34 vCPU-minutes."]}}